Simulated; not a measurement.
{"formula": "Ag8In4Ga", "space_group": "Pmm2", "property": "relaxed structure and formation energy", "method": {"name": "r²SCAN", "program": "dft", "known_error": "On alloys and other crystals with few anions or none in our tests, it missed measured formation enthalpies by 0.05 eV per atom and volumes by 1.5% on average. Its competing phases and elements may have used any of our builds. Put on one zero, their energies agreed within 0.13 meV per atom in nine of ten, but about one magnetic run in fifty ended in another state."}, "notes": ["The hull is built from a list of measured and predicted phases of these elements, in the same method. Most of those were relaxed by a learned potential and then loosely by DFT, which in a few left the potential's cell as it was.", "In our tests the cohesive energies of 22 transition metals missed by 0.4 eV per atom on average, and a compound carries its elements' errors in proportion.", "The states at the Fermi level are averaged over about 0.1 eV.", "A label such as Ag1 counts that element's sites, in the structure's order.", "The formation energy is relative to fcc Ag, tetragonal In and α-Ga.", "Our list of phases has no other structure of this formula, so none was compared."], "structure": {"cell": {"a": 3.836, "b": 4.338, "c": 15.37}, "sites": [["Ag", "1a", 0, 0, 0], ["Ag", "1a", 0, 0, 0.2753], ["Ag", "1b", 0, 0.5, 0.4246], ["Ag", "1b", 0, 0.5, 0.7219], ["Ag", "1c", 0.5, 0, 0.138], ["Ag", "1c", 0.5, 0, 0.7133], ["Ag", "1d", 0.5, 0.5, 0.2757], ["Ag", "1d", 0.5, 0.5, 0.5712], ["In", "1a", 0, 0, 0.5747], ["In", "1b", 0, 0.5, 0.1255], ["In", "1c", 0.5, 0, 0.4132], ["In", "1d", 0.5, 0.5, 0.9142], ["Ga", "1a", 0, 0, 0.8341]], "relaxed_in": "r²SCAN", "before_relaxation": {"source": "a calculated one from the Alexandria database", "space_group": "Pmm2", "cell": {"a": 4.044, "b": 4.285, "c": 15.283}, "sites": [["Ag", "1a", 0, 0, 0], ["Ag", "1a", 0, 0, 0.2757], ["Ag", "1b", 0, 0.5, 0.4219], ["Ag", "1b", 0, 0.5, 0.7164], ["Ag", "1c", 0.5, 0, 0.1367], ["Ag", "1c", 0.5, 0, 0.713], ["Ag", "1d", 0.5, 0.5, 0.2753], ["Ag", "1d", 0.5, 0.5, 0.5669], ["In", "1a", 0, 0, 0.5738], ["In", "1b", 0, 0.5, 0.1285], ["In", "1c", 0.5, 0, 0.4141], ["In", "1d", 0.5, 0.5, 0.9183], ["Ga", "1a", 0, 0, 0.8313]]}}, "values": {"formation_energy_eV_per_atom": 0.025, "energy_above_hull_meV_per_atom": 77, "cohesive_energy_eV_per_atom": 2.7, "band_gap_eV": 0.0, "states_at_fermi_level_per_eV_per_atom": 0.32, "unenhanced_sommerfeld_coefficient_mJ_per_K2_per_mol_of_atoms": 0.75, "density_g_per_cm3": 9.04, "volume_Å3_per_atom": 19.67, "magnetic_order": "none", "dimensions_of_bonding": 3, "is_polar": true, "nearest_neighbours_Å": {"Ag–Ga": 2.55, "Ag–Ag": 2.85, "Ag–In": 2.86, "In–Ga": 3.15}, "neighbours": {"Ag1": "1 Ga at 2.55 Å, 2 Ag at 2.86 Å and 6 In (2 at 2.90 and 4 at 3.18 Å)", "Ag2 and Ag7": "8 Ag at 2.85 to 3.16 Å and 4 In at 2.86 to 3.16 Å [cuboctahedron]", "Ag3": "6 In (4 at 2.90 and 2 at 3.17 Å) and 6 Ag (2 at 2.96, 2 at 2.99 and 2 at 3.16 Å) [cuboctahedron]", "Ag4": "2 Ga at 2.77 Å, 6 Ag (4 at 2.90 and 2 at 3.01 Å) and 4 In (2 at 3.13 and 2 at 3.52 Å)", "Ag5": "6 Ag (2 at 2.85, 2 at 2.86 and 2 at 3.03 Å) and 4 In at 2.90 Å", "Ag6": "2 Ga at 2.67 Å, 2 In at 2.87 Å and 6 Ag (4 at 2.90 and 2 at 3.08 Å)", "Ag8": "6 In (4 at 2.90 and 2 at 3.26 Å) and 6 Ag (2 at 2.96, 2 at 3.01 and 2 at 3.08 Å) [cuboctahedron]", "In1 and In3": "10 Ag at 2.86 to 3.26 Å and 2 In at 3.14 Å [cuboctahedron]", "In2": "10 Ag (6 at 2.90, 2 at 3.00 and 2 at 3.16 Å)", "In4": "4 Ga at 3.15 Å and 6 Ag (4 at 3.18 and 2 at 3.52 Å)", "Ga": "5 Ag (1 at 2.55, 2 at 2.67 and 2 at 2.77 Å) and 4 In at 3.15 Å"}, "shortest_distances_of_other_pairs_Å": {"Ga–Ga": 3.84}, "lowest_mixture_of_other_formulas": [{"formula": "Ag3In", "space_group": "Pmmn", "share_of_atoms": 0.739, "formation_energy_eV_per_atom": -0.054, "structure_is_by_analogy": true}, {"formula": "AgIn2", "space_group": "Fm-3m", "share_of_atoms": 0.185, "formation_energy_eV_per_atom": -0.066, "structure_is_by_analogy": true}, {"formula": "Ga", "share_of_atoms": 0.077}], "energy_above_that_mixture_meV_per_atom": 77}, "notes_on_the_results": {"notes": ["DFT reaches this structure both by itself and after a learned potential has taken the relaxation's first steps. No distortion of lower symmetry was looked for, except any that an order of spins or orbitals brings, so the crystal may be unstable against one.", "The AgIn₂ in the mixture lies 19 meV per atom below a measured form, which is in space group I4/mcm (COD 1509415).", "No lower state came from starting with parallel spins."]}, "run_times": {"relaxation_and_ground_state": ["The learned potential PET-MAD, first guess at the structure, which DFT may not use (13 atoms): 22 s on 4 vCPUs (AMD EPYC).", "r²SCAN single point, 8 runs (13 atoms): from 33 s (140 k-points, light settings) to 86 s (140 k-points, spin-polarised, light settings) on 4 vCPUs (Intel Xeon), summing to 7.3 min.", "r²SCAN single point, 2 runs (13 atoms): 23 s (360 k-points) and 26 s (336 k-points) on 16 vCPUs (Intel Xeon).", "r²SCAN relaxation, 3 runs (13 atoms): from 39 s (160 k-points, 7 steps) to 1.8 min (360 k-points, 10 steps) on 16 vCPUs (Intel Xeon), summing to 3.9 min.", "r²SCAN relaxation (13 atoms, 60 k-points, 6 steps): 64 s on 4 vCPUs (Intel Xeon).", "r²SCAN single point with band energies (13 atoms, 168 k-points, bands at 186 k-points): 60 s on 16 vCPUs (Intel Xeon).", "Together these used 2.1 vCPU-hours."]}}